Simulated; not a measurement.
{"formula": "La5Cu4Ag", "space_group": "P4/mmm", "property": "plasma frequency and Fermi velocity", "method": {"name": "r²SCAN", "program": "The DFT code and BoltzTraP2 26.3.1", "known_error": "In our tests on 28 metals, its plasma frequencies missed the measured ones by 13% in the median and were mostly too high, most of all in the magnets Fe and FeSn, at 1.7 and 2.6 times the measured."}, "notes": ["BoltzTraP2 interpolated the bands from 240 irreducible k-points. The sums over the Fermi surface are at 300 K, without spin–orbit coupling. The plasma frequency is Drude's, unscreened. All electrons are taken to have one mean free path λ, which isn't calculated. Correlations that make electrons heavier are left out."], "values": {"plasma_frequency_eV": 4.89, "rms_fermi_velocity_1e5_m_per_s": 5.67, "resistivity_times_mean_free_path_1e-16_ohm_m2": 12.1, "lowest_plasma_frequency_eV": 4.29, "highest_plasma_frequency_eV": 5.16, "resistivity_times_mean_free_path_along_best_axis_1e-16_ohm_m2": 10.9, "resistivity_times_mean_free_path_along_worst_axis_1e-16_ohm_m2": 15.6}, "structure": {"cell": {"a": 3.666, "c": 18.539}, "sites": [["La", "1a", 0, 0, 0], ["La", "2g", 0, 0, 0.1959], ["La", "2g", 0, 0, 0.3901], ["Cu", "2h", 0.5, 0.5, 0.0983], ["Cu", "2h", 0.5, 0.5, 0.2943], ["Ag", "1d", 0.5, 0.5, 0.5]], "relaxed_in": "r²SCAN", "starting_structure": "a calculated one from the Alexandria database"}, "ground_state": {"method": "r²SCAN", "program": "dft", "energy_above_hull_meV_per_atom": 44, "magnetic_order": "none"}, "notes_on_the_results": {"notes": ["The plasma frequency is 5.16 eV in the ab plane and 4.29 along c, with a root mean square of 4.89. On their own k-mesh, these sums have 0.71 states per eV and atom at the Fermi level.", "The resistivity times λ is 10.9 × 10⁻¹⁶ Ω m² in the ab plane and 15.6 along c, with a harmonic mean of 12.1."]}, "run_times": {"this_property": ["r²SCAN single point with band energies (10 atoms, 256 k-points, bands at 45 k-points): 43 s on 4 vCPUs (AMD EPYC).", "r²SCAN single point with band energies, 4 runs (10 atoms, 256 k-points): from 15 s (bands at 108 k-points) to 34 s (bands at 320 k-points) on 16 vCPUs (AMD EPYC), summing to 98 s.", "BoltzTraP2, band interpolation and Boltzmann transport, 3 runs (10 atoms, 10 bands): from 6 s (108 irreducible k-points) to 7 s (45 irreducible k-points) on 4 vCPUs (AMD EPYC), summing to 19 s.", "Together these used 30 vCPU-minutes."]}}